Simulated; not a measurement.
{"what": "the O 1s XPS line at a defect", "defect": "a vacancy of O", "passivant": "2 La in place of Zr and Hf beside it", "place": "0.7 Å into the orthorhombic Hf₀.₅Zr₀.₅O₂ from interface 1, orthorhombic Hf₀.₅Zr₀.₅O₂(100) under amorphous SiO₂", "stack": "orthorhombic Hf₀.₅Zr₀.₅O₂(100) on amorphous SiO₂", "series": ["XPS lines: the passivants of one O vacancy (at O137, a vacancy of O) in a stack of orthorhombic Hf₀.₅Zr₀.₅O₂(100) on amorphous SiO₂, by the passivant"], "model": "The clean cell has 261 atoms and is 11.3 × 11.3 Å in the plane. It repeats 13 Å of orthorhombic Hf₀.₅Zr₀.₅O₂ and 13 Å of amorphous SiO₂, with no vacuum. The periodic stack has 13 Å of orthorhombic Hf₀.₅Zr₀.₅O₂(100), at its own lattice, and 13 Å of amorphous SiO₂, with two abrupt interfaces and no hydrogen. The crystal's longest axis is normal to the interfaces, so it is polarised along them, and not across them. The glass was melted and quenched between the crystal's faces, with springs to keep the crystal whole, on the learned potential NEP89, and then annealed on the learned potential PET-MAD, while a restraint kept the layers from polarising along the normal. This one was chosen from 8 that r²SCAN relaxed, by their energies, gaps, built-in fields and odd coordinations. It was made with Hf, of which Zr then replaced half, in an ordered pattern. r²SCAN aged it by keeping whichever of 252 local disturbances lowered it, and relaxed its atoms and its period. It is one model of many possible local structures.", "method": "XPS binding energies by ΔSCF in VASP 6.6.1, with plane waves to 420 eV and PAW potentials, in the screened hybrid HSE06, the meta-GGA r²SCAN and the GGA PBEsol, each self-consistent. A binding energy is the total energy with one core electron taken from one atom, less the ground state's, with the atoms held. The valence electrons relax about the hole. The hole is spherical and has no spin, and the other core electrons are frozen, so there are no multiplets, spin–orbit splittings, satellites or widths. The structures were relaxed beforehand in our DFT code's HSE06. The runs have the one k-point (¼, ¼, ¼). The electron leaves the cell, and the hole's periodic images are removed by this study's own solution of Komsa and Pasquarello's model, with the layers' calculated optical permittivities. That leaves a lone hole at its nearest interface, with the thick layer on each side going on for ever, and with any layer of under 8.5 Å between them as it is. No layer has free carriers. The defect has the lowest form that a search found near its site, from starts that were built by rule or proposed by learned potentials. It's named as it was built, and its bonds show what it became. Only a few of the added and near atoms have a hole. Most near ones were picked for a bond to an added atom or for the largest change of their potential in our DFT code, so they aren't typical. Each charge has the spin that a search for lower electronic states found in our DFT code, and keeps it with the hole. Of the charges that stayed at the defect, those given are up to three that HSE06 has lowest as the Fermi level crosses the gap of orthorhombic Hf₀.₅Zr₀.₅O₂, with the one at its top, and the neutral one of a bare O vacancy. None under −4 was tried, and those over +4 only for some impurities and added protons. The defect's own images are removed by that model too, with static permittivities, and its cell is lined up with the clean stack at the far atoms. The PAW files are Hf_sv_GW, La, O, Si_GW and Zr_sv. VASP's warning from BRMIX comes once, as a charged cell's run starts from neutral atoms' densities, and is harmless there. Where mixing didn't settle, a run went on by direct minimisation, and any error from FEXCP is that first try's.", "known_errors": "Against measurements, this study's HSE06 values (r²SCAN's at metals) were off on average by 0.32 eV (28.4%) in 55 shifts of atoms at interfaces or defects (with the right sign in 50 of the 51 of 0.3 eV or more), 0.33 eV (12.1%) in 16 shifts between layers (with the right sign in 16 of the 16 of 0.3 eV or more) and 0.42 eV (42% of a typical shift of 1 eV) in 38 lines counted from another element's or from a metal's Fermi level. Our marks are 25% with nine right signs in ten for each of the first two groups, and 0.5 eV for the third. By those, the first misses. Without GeO₂'s values, whose miss led us to change Ge's PAW file, the first group was 0.29 eV (26.6%) off, and the first misses. 49 more measured values have no calculated one. A measured peak's assignment to a bonding is itself often inferred, and some were measured on another shell, as Ga's and Ge's 3d. Of the shifts in the first two groups, O's 12 were 0.50 eV (32.1%) off. As a test of the frozen core, HSE06's shifts between gas molecules were set against all-electron ΔSCF in PySCF: O 1s was, on average over 15 shifts, 0.02 eV (1%) off. In r²SCAN, a cell of twice the area moved six shifts in three clean stacks by up to 0.04 eV (4% of a shift of 1 eV), and a 4 × 4 mesh of k-points by up to 0.01. A shift between two layers includes this model's interface dipole. Its error can only be judged from the band offsets, which have the functional's own error too. Over this study's defects the size checks average 0.02, 0.03 and 0.07 eV at charges 0, ±1 and ±2 (about 9, 3 and 6% of the initial-state changes), though far-reaching forms have none. At ±3 and ±4, where few have one, the correction for the defect's images averages 0.4 eV (25%). No higher charge has one, so those are the least sure. ", "notes": ["No hole was made on La, as in tests that pulled its empty 4f shell under the filled levels, and didn't converge."], "conventions": "A shift is positive where the binding energy is higher, and counts from a layer's mean line in the clean stack: O 1s from that of the orthorhombic Hf₀.₅Zr₀.₅O₂. A mean line is that of the layer's regular inner atoms, with their mean initial state and the mean screening of up to three of them. A shift's initial-state part is that of the core's Kohn–Sham level in the ground state, and its final-state part is the rest, which comes from how the hole is screened. Each binding energy is calculated as a difference from the same line in a gas, and put on an absolute scale by the measured O 1s at 539.9 eV in H₂O (as given in Huang, J. Chem. Theory Comput., 20, 7990, 2024). A shift uses no measured value. The valence edge of orthorhombic Hf₀.₅Zr₀.₅O₂ is its bulk's, at the layer's middle in the clean stack, in each functional's own bands, and a crystal's includes spin–orbit coupling. Its distance from this cell's last filled level is our DFT code's, with r²SCAN's for PBEsol. A measurement from the Fermi level is higher by that level's height over the edge. An IAO charge is an atom's charge in our DFT code's intrinsic atomic orbitals, in HSE06, without the hole. Atoms keep their numbers in the clean stack. A depth counts from the plane that divides two layers, which an interface's own atoms can lie on either side of. Interface 1 is orthorhombic Hf₀.₅Zr₀.₅O₂(100) under amorphous SiO₂. Interface 2 is orthorhombic Hf₀.₅Zr₀.₅O₂(100) over amorphous SiO₂. Added atoms follow the last. A change is an atom's binding energy with the defect, less its own in the clean stack. Places in Å count from the defect's centre, with z across the layers.", "mean_lines_of_the_clean_stack": [{"line": "O 1s", "layer": "orthorhombic Hf₀.₅Zr₀.₅O₂", "inner_atoms": 46, "of_which_a_hole_counts_in_the_mean": 3, "shift_eV": "the zero", "O 1s binding energy from the valence edge of orthorhombic Hf₀.₅Zr₀.₅O₂, eV": {"HSE06": 527.29, "r²SCAN": 527.99, "PBEsol": 528.4}, "standard_deviation_of_their_initial_state_shifts_in_PBEsol_eV": 0.2, "slope_of_the_layer's_initial_state_shifts_along_z_in_PBEsol_eV_per_nm": 0.14, "part of the line that is screening by the other layers, in the continuum model, eV": 0.05}, {"line": "O 1s", "layer": "amorphous SiO₂", "inner_atoms": 40, "of_which_a_hole_counts_in_the_mean": 3, "shift_eV": {"HSE06": 1.84, "r²SCAN": 1.93, "PBEsol": 1.84}, "O 1s binding energy from the valence edge of orthorhombic Hf₀.₅Zr₀.₅O₂, eV": {"HSE06": 529.13, "r²SCAN": 529.92, "PBEsol": 530.24}, "standard_deviation_of_their_initial_state_shifts_in_PBEsol_eV": 0.16, "slope_of_the_layer's_initial_state_shifts_along_z_in_PBEsol_eV_per_nm": -0.28, "part of the line that is screening by the other layers, in the continuum model, eV": -0.11}], "the_same_atoms_in_the_clean_stack": [{"atom": "O101", "place": "2.7 Å into the orthorhombic Hf₀.₅Zr₀.₅O₂ from interface 1", "bonds_angstrom": {"Zr31": 2.108, "Hf36": 2.12, "Hf47": 2.19, "Zr45": 2.255}, "iao_charge": -0.78, "O 1s shift, eV": {"HSE06": 0.27, "r²SCAN": 0.25, "PBEsol": 0.26}, "parts_of_PBEsol's_shift_eV": {"initial_state": 0.15, "final_state": 0.11}}, {"atom": "O196", "place": "0.1 Å into the orthorhombic Hf₀.₅Zr₀.₅O₂ from interface 1", "bonds_angstrom": {"Si159": 1.688, "Zr43": 2.091, "Hf50": 2.099}, "bond_angles_degrees": [95, 111, 147], "iao_charge": -0.82, "O 1s shift, eV": {"HSE06": 0.73, "r²SCAN": 0.75, "PBEsol": 0.71}, "parts_of_PBEsol's_shift_eV": {"initial_state": 0.09, "final_state": 0.62}}], "with_the_defect": [{"charge": "0", "net_spin_moment_mu_B": 0, "Fermi levels at which our DFT code's HSE06 has it lowest of the charges that stayed at the defect, in eV over the valence edge of orthorhombic Hf₀.₅Zr₀.₅O₂ where that layer comes nearest, in a gap of 5.57 eV": [0.0, 5.57], "place": "0.8 Å into the orthorhombic Hf₀.₅Zr₀.₅O₂ from interface 1", "new_bonds_angstrom": {"O100–La262": 2.31, "O101–La262": 2.73, "O106–La263": 2.63, "O115–La263": 2.41, "O117–La262": 2.43, "O126–La262": 2.88, "O126–La263": 2.42, "O127–La262": 2.41, "O132–La263": 2.27, "O134–La262": 2.34, "O205–La263": 2.58, "O225–La262": 2.59, "O229–La262": 2.63, "O229–La263": 2.25, "O244–La262": 3.03, "O250–La263": 2.68}, "broken_bonds_angstrom": {"Hf46–O98": 2.85}, "atoms_with_a_hole": [{"atom": "O101", "which": "bonded to the added La", "place": "2.8 Å into the orthorhombic Hf₀.₅Zr₀.₅O₂ from interface 1", "bonds_angstrom": {"Zr31": 2.053, "Hf36": 2.08, "Hf47": 2.2, "La262": 2.726}, "iao_charge": -0.75, "O 1s shift, eV": {"HSE06": -0.24, "r²SCAN": -0.22, "PBEsol": -0.18}, "parts_of_PBEsol's_shift_eV": {"initial_state": -0.23, "final_state": 0.05}, "change_eV": {"HSE06": -0.51, "r²SCAN": -0.47, "PBEsol": -0.44}, "parts_of_PBEsol's_change_eV": {"initial_state": -0.38, "final_state": -0.06}}, {"atom": "O196", "which": "2.4 Å from the defect's centre", "place": "0.4 Å into the orthorhombic Hf₀.₅Zr₀.₅O₂ from interface 1", "bonds_angstrom": {"Si159": 1.699, "Hf50": 2.107, "Zr43": 2.241}, "bond_angles_degrees": [96, 106, 133], "iao_charge": -0.83, "O 1s shift, eV": {"HSE06": 1.16, "r²SCAN": 1.15, "PBEsol": 1.07}, "parts_of_PBEsol's_shift_eV": {"initial_state": 0.58, "final_state": 0.49}, "change_eV": {"HSE06": 0.43, "r²SCAN": 0.4, "PBEsol": 0.36}, "parts_of_PBEsol's_change_eV": {"initial_state": 0.49, "final_state": -0.13}}], "near_atoms_angstrom": {"La262": [-1.6, -0.15, -0.34], "O229": [0.03, 0.56, 1.6], "La263": [1.77, 0.73, 0.2], "O126": [0.15, 2.04, -1.04], "O196": [0.58, -2.32, 0.42], "O100": [-0.65, -0.08, -2.45], "O115": [1.93, -0.78, -1.67], "Si176": [-0.58, -0.05, 2.96], "O225": [-2.5, 1.76, 1.15], "O205": [2.68, -1.47, 1.19], "O127": [-2.0, -2.39, -1.13], "Si159": [0.17, -2.65, 2.04], "O244": [-2.15, -0.27, 2.64], "O117": [-2.62, 1.57, -1.72], "O134": [-3.7, -0.34, 0.66], "O250": [1.69, 3.34, 0.8], "Si177": [-3.34, 0.62, 1.91], "O106": [3.15, 1.62, -1.86], "O132": [3.56, 1.65, 1.24], "O101": [-3.73, -0.72, -1.94], "Si175": [3.07, 3.15, 1.68]}, "PBEsol's initial-state changes of the near atoms' lines, with no hole, eV": {"O229 1s": 0.2, "O126 1s": -0.19, "O196 1s": 0.49, "O100 1s": -0.14, "O115 1s": -0.05, "Si176 2p": 0.09, "O225 1s": -0.37, "O205 1s": -0.18, "O127 1s": 0.0, "Si159 2p": 0.16, "O244 1s": 0.22, "O117 1s": -0.2, "O134 1s": -0.26, "O250 1s": 0.26, "Si177 2p": -0.11, "O106 1s": 0.08, "O132 1s": -0.16, "O101 1s": -0.38, "Si175 2p": 0.04}}], "agreement_of_the_functionals_on_the_changes": {"margin": 0.1, "all methods": {"on_each_atom's_sign": {"agree": 2, "disagree": 0}, "on_each_pair's_order": {"agree": 1, "disagree": 0}}, "r²SCAN against HSE06": {"on_each_atom's_sign": {"agree": 2, "disagree": 0}, "on_each_pair's_order": {"agree": 1, "disagree": 0}, "mean_difference": 0.005, "mean_absolute_difference_as_percent_of_the_mean_size": 7.4, "mean_absolute_difference_in_changes_between_atoms_as_percent_of_their_mean_size": 7.4}, "PBEsol against HSE06": {"on_each_atom's_sign": {"agree": 2, "disagree": 0}, "on_each_pair's_order": {"agree": 1, "disagree": 0}, "mean_difference": 0.0, "mean_absolute_difference_as_percent_of_the_mean_size": 14.9, "mean_absolute_difference_in_changes_between_atoms_as_percent_of_their_mean_size": 14.9}}, "median minutes for one hole on 32 CPUs, with each functional starting from the last one's orbitals": {"PBEsol": 6.5, "r²SCAN": 7.5, "HSE06": 40.4}, "run_times": ["single points of the ground state in VASP, in PBEsol, then r²SCAN, then HSE06, 2 runs (260 to 261 atoms): 4,156 to 6,824 s each on 32 vCPUs (AMD EPYC, Intel Xeon).", "single points with a core hole in VASP, in PBEsol, then r²SCAN, then HSE06, 10 runs (260 to 261 atoms): 2,404 to 4,920 s each on 32 vCPUs (AMD EPYC, Intel Xeon)."]}